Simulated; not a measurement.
{"formula": "Rb2WMoN4", "space_group": "I-4", "property": "magnetic ground state among collinear orders", "method": {"name": "r²SCAN", "program": "dft", "known_error": "On metals with no moment on V to Ni or in an f shell in our tests, it told rightly whether a magnet has a net moment or is an antiferromagnet in 4 of 7, gave moments to 7 of 18 that have no magnetic order, and made weak magnets' moments several times too large. Its competing phases and elements may have used any of our builds. Put on one zero, their energies agreed within 0.13 meV per atom in nine of ten, but about one magnetic run in fifty ended in another state."}, "notes": ["The moments are spins alone, and a site's is that within a sphere whose radius is about 0.4 of its atom's shortest bond.", "The values with spin–orbit coupling rest on a further run, with no atom moved and the spins started along c. All the others leave it out."], "caution": "Some of these results are doubtful; see the notes after them.", "values": {"magnetic_order": "ferromagnetic", "kind_of_order_is_decided_in_this_method": false, "net_moment_μB_per_formula_unit": 0.47, "magnetisation_T": 0.035, "site_moments_μB": {"W": 0.06, "Mo": 0.16}, "spin_polarisation_at_fermi_level_percent": -14, "with_spin_orbit": {"net_spin_moment_μB_per_formula_unit": 0.24}, "without_it_on_the_same_k_points": {"net_spin_moment_μB_per_formula_unit": 0.24}, "list_of_orders": [{"order": "parallel spins", "energy_meV_per_magnetic_atom": 0}, {"order": "no moments", "energy_meV_per_magnetic_atom": 0.6}]}, "structure": {"cell": {"a": 6.001, "c": 8.622}, "sites": [["Rb", "2a", 0, 0, 0], ["Rb", "2c", 0, 0.5, 0.25], ["W", "2b", 0, 0, 0.5], ["Mo", "2d", 0, 0.5, 0.75], ["N", "8g", 0.0628, 0.2493, 0.6242]], "relaxed_in": "r²SCAN", "starting_structure": "a calculated one from the Open Quantum Materials Database"}, "ground_state": {"method": "r²SCAN", "program": "dft", "energy_above_hull_meV_per_atom": 65}, "notes_on_the_results": {"notes": ["By their coarse meshes of k-points, the list's energies can be several meV off.", "The polarisation is averaged over about 0.1 eV, and is negative since it favours the minority spin.", "The magnetic order is undecided, since the lowest states are too close to rank with confidence. One of them has no moments, and the values are for another. DFT often gives a metal weak moments that the real one lacks, so this one's may not be real.", "This is the lowest state found from five collinear starts. The list's distances and energies, per Mo, are from rougher runs with fewer k-points, on the structure relaxed from parallel spins. With the full k-points, and relaxed only where that promised a gain, the best other state lies 2.2 meV per Mo higher.", "Its states at the Fermi level have no value with spin–orbit coupling, since the ground state and the further runs with it and without it don't all have the same net moment, which may or may not be the coupling's doing."]}}